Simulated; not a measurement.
{"formula": "SrAg2Se2", "space_group": "R-3m", "property": "refractive index and optical absorption", "method": {"name": "r²SCAN by independent particles, moved to HSE06's gap, without excitons, local fields, phonons or spin–orbit coupling", "program": "dft", "known_error": "In our tests on 54 crystals with direct gaps over 1.2 eV, it missed the refractive index measured below the gap by 3% on average, while Abbe numbers were about a quarter too high, and absorption near the edge was often only half the measured."}, "notes": ["The onsets share the error of HSE06's gap. In our tests on 80 compounds of Cu or Ag, HSE06 missed the measured gap by 0.35 eV on average, and was usually too narrow.", "The remaining notes are on the crystal's structure and ground state.", "r²SCAN puts Cu's and Ag's filled d levels too high, so such a compound's gap is typically 0.6 to 1.1 eV too narrow, and can close."], "caution": "Some of these results are doubtful; see the notes after them.", "values": {"refractive_index_at_long_wavelengths": 2.8, "electronic_permittivity": 7.83, "refractive_index_at_589_nm": 2.81, "refractive_index_at_589_nm_by_polarisation": {"across c": 2.86, "along c": 2.71}, "birefringence_at_long_wavelengths": 0.091, "birefringence_at_589_nm": 0.145, "abbe_number": null, "onset_of_direct_absorption_at_1_per_μm_eV": 0.85, "onset_above_band_gap_eV": 0.03, "onset_of_direct_absorption_at_10_per_μm_eV": 2.78, "direct_absorption_at_589_nm_per_μm": 7.8, "efficiency_of_an_ideal_solar_cell_0.5_μm_thick_by_direct_absorption_percent": 24.8}, "structure": {"cell": {"a": 4.336, "c": 22.178}, "sites": [["Ag", "6c", 0, 0, 0.2041], ["Sr", "3a", 0, 0, 0], ["Se", "6c", 0, 0, 0.4153]], "relaxed_in": "r²SCAN", "starting_structure": "a calculated one from the Alexandria database"}, "ground_state": {"method": "r²SCAN", "program": "dft", "energy_above_hull_meV_per_atom": 70, "magnetic_order": "none"}, "notes_on_the_results": {"notes": ["Every transition is moved up by 0.44 eV, which makes the least direct gap 0.82 eV, as in HSE06. That is also its band gap.", "The transition across r²SCAN's least direct gap, at Γ, is allowed: its Kane energy 2|p|²/m is 2.47 eV, as a mean over polarisations (3.7 across c and 0.00 along c). That is summed over the 2 transitions within about 0.03 eV of the lowest.", "Some polarisation reaches 1 per μm at 0.83 eV, and at 1.38 eV all of them do, a spread of 0.54 eV. By axis, it is first reached at 0.83 eV across c and 1.38 eV along c.", "Up to 8 eV, the mean ε₂, smoothed by 0.1 eV, has peaks of 2.1 at 1.8 eV and 13 at 5.3 eV.", "Light of 589 nm lies above the direct gap, so the index there is the real part of a complex one, which we haven't tested and which can change fast with the wavelength. The mean index rises by 0.0434 from 656 to 486 nm, for an Abbe number of 41.6, which doesn't count, since the crystal absorbs at or near those wavelengths.", "Sunlight (AM1.5G) offers 53.3 mA/cm² above the band gap of 0.82 eV, of which a film 500 nm thick on a mirror, with no reflection at its front, absorbs 50.6. With only the radiative loss of a perfect absorber with that gap, a film's efficiency would be 24.8%. That is as uncertain as the absorption near the edge.", "The shift exceeds the gap that it corrects, so the strength of the absorption near the edge is uncertain.", "The remaining notes are on the crystal's structure and ground state.", "Another structure of this formula, one from OQMD in space group P-3m1, lies 69 meV per atom below the crystal."]}, "run_times": {"this_property": ["HSE06 single point with band energies (5 atoms, 108 k-points, bands at 1 k-point): 13 s on 16 vCPUs (AMD EPYC).", "HSE06 single point (5 atoms, 108 k-points): 14 s on 16 vCPUs (AMD EPYC).", "r²SCAN single point with independent-particle optics (5 atoms, 256 k-points, 68 bands, k·p interpolation between the k-points): 32 s on 4 vCPUs (AMD EPYC).", "r²SCAN single point with independent-particle optics (5 atoms, 256 k-points, 1 k-point for the optics, 12 empty bands): 8 s on 4 vCPUs (AMD EPYC).", "Together these used 9.9 vCPU-minutes."]}}